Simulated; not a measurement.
{"formula": "Rh5Zn2Sn", "space_group": "I4/mmm", "property": "Mössbauer parameters", "of": {"nucleus": "119Sn"}, "method": {"name": "r²SCAN", "program": "dft", "known_error": "In our tests its isomer shifts missed 27 measured ones by 0.12 mm/s on average, and its splittings were typically a quarter off, and too large for tin(II)."}, "notes": ["The parameters are for atoms at rest. Velocities are for the γ ray of 23.87 keV. The splitting has the sign of eQVzz, for the excited level's tabulated quadrupole moment Q of −132 mb (Stone, IAEA, INDC(NDS)-0833, 2021).", "The isomer shift is against CaSnO₃ or SnO₂, from the density at the nucleus by a straight line that is fitted to the measured shifts of 27 sites. How well it ranks similar crystals hasn't been tested.", "Spin–orbit coupling is left out, which can move the gradients at and beside Sn. In our tests it moved some heavy elements' by next to nothing, and Bi's in Bi₂Se₃ by over half."], "structure": {"cell": {"a": 4.039, "c": 13.939}, "sites": [["Rh", "2a", 0, 0, 0], ["Rh", "8g", 0, 0.5, 0.132], ["Zn", "4e", 0, 0, 0.2494], ["Sn", "2b", 0, 0, 0.5]], "relaxed_in": "r²SCAN", "starting_structure": "a calculated one from the Alexandria database"}, "values": {"sites": {"Sn": {"isomer_shift_mm_per_s": 1.33, "quadrupole_splitting_mm_per_s": 0.19, "Vzz_1e21_V_per_m2": -2.35, "asymmetry": 0, "Vzz_axis": "along c"}}}, "ground_state": {"method": "r²SCAN", "program": "dft", "energy_above_hull_meV_per_atom": 65, "magnetic_order": "none"}, "notes_on_the_results": {"notes": ["By Löwdin's projections, Sn's valence shell holds 1.33 s and 2.69 p electrons, of which the p orbital along the axis of Vzz holds 0.93 electrons, and the two across it 0.88 each on average. These counts move charge from anions to cations, so they compare only between sites with like neighbours, and to about 0.03 electron. In our tests an imbalance of under 0.2 electron followed the gradient poorly. In a few test crystals an s electron was worth about +3.6 mm/s of shift, and a p electron −0.4."]}, "run_times": {"this_property": ["r²SCAN single point with electric field gradients (8 atoms, 3,456 k-points): 19 s on 16 vCPUs (Intel Xeon).", "r²SCAN single point with electric field gradients (8 atoms, 1,728 k-points): 32 s on 4 vCPUs (Intel Xeon).", "r²SCAN single point (8 atoms, 800 k-points): 42 s on 4 vCPUs (Intel Xeon).", "Together these used 10 vCPU-minutes."]}}